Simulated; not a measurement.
{"formula": "Pd3Pt2Au3", "space_group": "Immm", "property": "relaxed structure and formation energy", "method": {"name": "r²SCAN", "program": "our DFT code", "known_error": "On alloys and other crystals with few anions or none in our tests, it missed measured formation enthalpies by 0.05 eV per atom and volumes by 1.5% on average. Its competing phases and elements may have used any of our builds. Put on one zero, their energies agreed within 0.13 meV per atom in nine of ten, but about one magnetic run in fifty ended in another state."}, "notes": ["A learned potential took the relaxation's first steps, and DFT finished it. No distortion of lower symmetry was looked for, except any that an order of spins or orbitals brings, so the crystal may be unstable against one.", "The values with spin–orbit coupling rest on a further run, with no atom moved. All the others leave it out. In our tests on six compounds, our DFT code and VASP differed by 0.01 eV per atom on average in the coupling's effect on the formation energy.", "The hull is built from a list of measured and predicted phases of these elements, in the same method. Most of those were relaxed by a learned potential and then loosely by DFT, which in a few left the potential's cell as it was.", "In our tests the cohesive energies of 22 transition metals missed by 0.4 eV per atom on average, and a compound carries its elements' errors in proportion.", "The states at the Fermi level are averaged over about 0.1 eV.", "A label such as Pd1 counts that element's sites, in the structure's order.", "The formation energy is relative to fcc Pd (ferromagnetic in r²SCAN, unlike the real metal; the moments lower that metal by about 10 meV per Pd atom), fcc Pt and fcc Au.", "Our list of phases has no other structure of this formula, so none was compared."], "structure": {"cell": {"a": 3.958, "b": 3.972, "c": 16.209}, "sites": [["Pd", "2a", 0, 0, 0], ["Pd", "4j", 0.5, 0, 0.3734], ["Pt", "4i", 0, 0, 0.2498], ["Au", "2c", 0.5, 0.5, 0], ["Au", "4j", 0.5, 0, 0.1252]], "relaxed_in": "r²SCAN", "before_relaxation": {"source": "a calculated one from the Alexandria database", "space_group": "Immm", "cell": {"a": 3.951, "b": 4.032, "c": 16.462}, "sites": [["Pd", "2a", 0, 0, 0], ["Pd", "4j", 0.5, 0, 0.373], ["Pt", "4i", 0, 0, 0.2501], ["Au", "2c", 0.5, 0.5, 0], ["Au", "4j", 0.5, 0, 0.1253]]}}, "values": {"formation_energy_eV_per_atom": -0.039, "energy_above_hull_meV_per_atom": 45, "cohesive_energy_eV_per_atom": 4.28, "band_gap_eV": 0.0, "states_at_fermi_level_per_eV_per_atom": 1.01, "unenhanced_sommerfeld_coefficient_mJ_per_K2_per_mol_of_atoms": 2.38, "density_g_per_cm3": 16.95, "volume_Å3_per_atom": 15.92, "magnetic_order": "none", "formation_energy_with_spin_orbit_eV_per_atom": -0.051, "band_gap_with_spin_orbit_eV": 0.0, "states_at_fermi_level_with_spin_orbit_per_eV_per_atom": 0.86, "dimensions_of_bonding": 3, "is_polar": false, "nearest_neighbours_Å": {"Pd–Au": 2.8, "Pt–Pt": 2.8}, "neighbours": {"Pd1": "8 Au (4 at 2.80 and 4 at 2.83 Å) and 4 Pd at 2.86 Å [cuboctahedron]", "Pd2": "6 Au (4 at 2.80 and 2 at 2.85 Å), 4 Pt at 2.82 Å and 2 Pd at 2.86 Å [cuboctahedron]", "Pt": "4 Pt at 2.80 Å, 4 Pd at 2.82 Å and 4 Au (2 at 2.83 and 2 at 2.84 Å) [cuboctahedron]", "Au1": "8 Pd (4 at 2.80 and 4 at 2.85 Å) and 4 Au at 2.84 Å [cuboctahedron]", "Au2": "6 Pd (4 at 2.80 and 2 at 2.83 Å), 4 Pt (2 at 2.83 and 2 at 2.84 Å) and 2 Au at 2.84 Å [cuboctahedron]"}, "lowest_mixture_of_other_formulas": [{"formula": "PdAu", "space_group": "I4_1/amd", "share_of_atoms": 0.75, "formation_energy_eV_per_atom": -0.111, "structure_is_from": "our own calculations"}, {"formula": "Pt", "share_of_atoms": 0.25}], "energy_above_that_mixture_meV_per_atom": 45}, "notes_on_the_results": {"notes": ["No lower state came from starting with parallel or opposed spins. The first, coarse run had moments, which died in the relaxation."]}, "run_times": {"relaxation_and_ground_state": ["The learned potential PET-MAD, first guess at the structure, which DFT may not use (8 atoms): 10 s on 4 vCPUs (Intel Xeon).", "Our DFT code, r²SCAN single point, 16 runs (8 atoms): from 9 s (243 k-points, light settings) to 23 s (243 k-points, spin-polarised, light settings) on 4 vCPUs (AMD EPYC), summing to 4.4 min.", "Our DFT code, r²SCAN single point, 4 runs (16 atoms, spin-polarised, light settings): from 15 s (160 k-points) to 22 s (200 k-points) on 16 vCPUs (AMD EPYC), summing to 75 s.", "Our DFT code, r²SCAN relaxation, 3 runs (8 atoms, 7 steps): from 14 s (675 k-points) to 18 s (320 k-points, spin-polarised) on 16 vCPUs (AMD EPYC), summing to 48 s.", "Our DFT code, r²SCAN single point with band energies (8 atoms, 392 k-points, bands at 282 k-points): 15 s on 16 vCPUs (AMD EPYC).", "Our DFT code, r²SCAN single point with density of states (8 atoms, 144 k-points, 1,152-point k-mesh for the density of states): 30 s on 4 vCPUs (AMD EPYC).", "Our DFT code, r²SCAN+SOC single point with density of states (8 atoms, 144 k-points, 1,152-point k-mesh for the density of states): 26 s on 16 vCPUs (AMD EPYC).", "Together these used 64 vCPU-minutes."]}}